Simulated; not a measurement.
{"formula": "In2SnO5", "space_group": "Pnma", "property": "effective masses", "method": {"name": "r²SCAN without spin–orbit coupling or phonons, as the bare bands' conductivity masses, averaged over each edge's carriers at 300 K", "program": "The DFT code and BoltzTraP2 26.3.1", "known_error": "We have no test on bands as narrow as its holes', whose masses depend strongly on the functional, and whose real carriers often hop as small polarons, while in our tests the electrons' masses of 12 semiconductors were 8% off HSE06's."}, "notes": ["A carrier's mass is the harmonic mean over directions.", "The distance to the next band is the least at one k-point, among the states within 0.1 eV of the edge.", "Coordinates of k are in the reciprocal axes of the conventional cell.", "The remaining notes are on the crystal's structure and ground state.", "The gap of an oxide of Zn, Cd, In or tetravalent Sn in r²SCAN is often half the real one."], "structure": {"cell": {"a": 7.239, "b": 3.675, "c": 15.129}, "sites": [["In", "4c", 0.0914, 0.25, 0.092], ["In", "4c", 0.1479, 0.25, 0.7395], ["Sn", "4c", 0.1214, 0.25, 0.4269], ["O", "4c", 0.3033, 0.25, 0.3273], ["O", "4c", 0.3568, 0.25, 0.5078], ["O", "4c", 0.3862, 0.25, 0.1528], ["O", "4c", 0.4101, 0.25, 0.6838], ["O", "4c", 0.4263, 0.25, 0.9588]], "relaxed_in": "r²SCAN", "starting_structure": "a calculated one from the Alexandria database"}, "values": {"electron_mass_mₑ": 0.2, "electron_masses_by_direction_mₑ": {"along c": 0.2, "along b": 0.2, "along a": 0.21}, "electron_density_of_states_mass_mₑ": 0.2, "effective_density_of_conduction_states_at_300_K_per_cm3": 2.2e+18, "conduction_bottom_at": "Γ", "distance_to_the_next_conduction_band_eV": 1.28, "hole_mass_mₑ": 5.2, "hole_masses_by_direction_mₑ": {"along a": 4.6, "along b": 4.6, "along c": 7.1}, "hole_density_of_states_mass_mₑ": 7.3, "effective_density_of_valence_states_at_300_K_per_cm3": 4.9e+20, "valence_top_at": "zone-boundary point k = (0, 0.5, 0.5)", "distance_to_the_next_valence_band_eV": 0.0}, "ground_state": {"method": "r²SCAN", "program": "dft", "energy_above_hull_meV_per_atom": 77, "magnetic_order": "none"}, "notes_on_the_results": {"notes": ["Two bands meet at the valence top, to within 5 meV."]}, "run_times": {"this_property": ["r²SCAN single point with band energies, 6 runs (32 atoms, 24 k-points): from 11 s (bands at 38 k-points) to 49 s (bands at 320 k-points) on 16 vCPUs, summing to 3.5 min.", "r²SCAN single point with band energies (32 atoms, 24 k-points, bands at 1 k-point): 28 s on 4 vCPUs (AMD EPYC).", "BoltzTraP2, band interpolation and Boltzmann transport (32 atoms, 13 bands, 538 irreducible k-points): 12 s on 4 vCPUs (AMD EPYC).", "Together these used 58 vCPU-minutes."]}}